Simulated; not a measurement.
{"formula": "Y6PdCu5", "space_group": "Cmmm", "property": "optical response and colour of a metal", "method": {"name": "r²SCAN", "program": "dft", "known_error": "In our tests on 21 metals, its reflectance near 633 nm missed the measured one by 4 percentage points in the median, but by 19 to 28 in copper, TiN and AuAl₂, and in an earlier test by 38 in VN."}, "notes": ["The spectrum is that of independent particles, without local fields or spin–orbit coupling. The free electrons' damping isn't calculated, but taken as 0.1 eV. The transitions between bands are smeared by 0.1 eV, and their lifetimes, which would smooth peaks and dips, are left out.", "A reflectance is a flat surface's at normal incidence, and the colour is that of its mirror reflection in daylight. They and ε are means over polarisations. The film is free-standing and has that mean ε, and the sunlight is AM1.5G. The sphere is far smaller than the wavelength, and a value for a range is a mean over photon energy.", "r²SCAN puts the filled d bands of Cu too high, so any transitions from them begin too low, in a true metal by some tenths of an eV.", "The lowest plasmon is taken as the first energy at which ε₁ rises through zero with an ε₂ under 2, or under 5 if that zero is sharp. The strongest peak of energy loss can lie far higher. Over 8 eV ε₁ often grazes zero, so the plasmon can be many eV wide, and another zero could have counted. Its energy hasn't been tested against measurement."], "values": {"unscreened_plasma_energy_of_free_electrons_eV": 4.59, "least_unscreened_plasma_energy_over_polarisations_eV": 4.48, "polarisation_of_plasmon_and_onset": "none, as they are those of the mean ε", "lowest_plasmon_eV": 11.97, "interband_onset_eV": null, "reflectance_percent": {"450 nm": 32, "550 nm": 41, "633 nm": 47, "650 nm": 51}, "permittivity_at_633_nm": {"ε1": -2.7, "ε2": 6.1}, "interband_ε2": {"0.5 eV": 54, "0.75 eV": 41, "1 eV": 29, "1.25 eV": 14, "1.5 eV": 6.8, "2 eV": 6.2, "3 eV": 6.3, "5 eV": 8.9}, "plasmonic_quality_−ε1/ε2_at_633_nm": 0.45, "colour_CIELAB": {"L*": 70, "a*": 1, "b*": 11, "C*": 11}, "sunlight_absorbed_by_an_opaque_piece_percent": 38, "daylight_through_a_10_nm_film_percent": 51, "width_of_hyperbolic_range_eV": 0.0, "absorption_of_a_small_sphere_in_water_um2_per_um3": {"400 to 700 nm": 31, "700 to 1350 nm": 6.3}, "mean_interband_ε2_from_800_to_2500_nm": 27}, "structure": {"cell": {"a": 4.906, "b": 14.72, "c": 6.946}, "sites": [["Y", "4k", 0, 0, 0.2507], ["Y", "8n", 0, 0.333, 0.2509], ["Pd", "2b", 0.5, 0, 0], ["Cu", "2c", 0.5, 0, 0.5], ["Cu", "4i", 0, 0.1695, 0], ["Cu", "4j", 0, 0.1649, 0.5]], "relaxed_in": "r²SCAN", "starting_structure": "a calculated one from the Alexandria database"}, "ground_state": {"method": "r²SCAN", "program": "dft", "energy_above_hull_meV_per_atom": 26, "magnetic_order": "none"}, "notes_on_the_results": {"notes": ["The free electrons' plasma energy is 4.59 eV (4.8 along a, 4.5 along b and 4.5 along c). The mean ε₁ first rises through zero at 2.54 eV, but with an ε₂ of 6.5 that is too damped to count as a plasmon. The lowest zero that is sharp, or has little loss, is the plasmon at 11.97 eV.", "Up to 8 eV, the mean ε₂ of the transitions between bands has a local peak of 11 at 4.6 eV. It is already over 1 at 0.3 eV, the lowest energy that is looked at, so no onset is given. A clear window, in which it stays under 1 just above the plasmon, is looked for only where the plasmon lies under 5 eV.", "At 633 nm, depending on the polarisation, it reflects 47% along a, 48% along b and 45% along c, a contrast of 2 points by the unrounded values.", "Between 0.5 and 5 eV, a small sphere of it in water absorbs with its most prominent peak at 1.88 eV, where its cross-section for each volume is 36 μm² per μm³ and ε is −4.3 + 5.5i for the polarisation that absorbs most. By 5 eV that cross-section has risen further, to 58. The sphere's plasmon needs ε₁ near −3.5 and a small ε₂."]}, "run_times": {"this_property": ["r²SCAN single point with independent-particle optics (12 atoms, 270 k-points, 135-point k-mesh for the optics, 198 bands, k·p interpolation between the k-points): 2.9 min on 4 vCPUs (AMD EPYC)."]}}